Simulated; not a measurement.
{"formula": "Ba3ZnPtO6", "space_group": "R-3c", "property": "electric field gradients and quadrupole couplings", "method": {"name": "r²SCAN", "program": "dft", "known_error": "In our tests on 74 crystals, 83 quadrupole couplings of various elements lay typically 10% from the measured ones, and within 25% four times in five, though small ones can be far off."}, "notes": ["The gradients are for atoms at rest. Vzz is the tensor's principal value of largest size. A coupling is the size of eQVzz/h, for the isotope's tabulated quadrupole moment Q (Stone, IAEA, INDC(NDS)-0833, 2021).", "Spin–orbit coupling is left out, which can move the gradients at and beside Pt. In our tests it moved some heavy elements' by next to nothing, and Bi's in Bi₂Se₃ by over half.", "The remaining notes are on the crystal's structure and ground state.", "In our tests on compounds of Rh, Ir, Pd, Pt or Au with oxygen or a halogen, the gap in r²SCAN was typically 30 to 50% narrower than HSE06's, which may itself be too wide.", "With spin–orbit coupling a gap in r²SCAN is usually too narrow, so it needn't be nearer the real one than the gap without."], "structure": {"cell": {"a": 10.118, "c": 11.49}, "sites": [["Ba", "18e", 0.3621, 0, 0.25], ["Zn", "6a", 0, 0, 0.25], ["Pt", "6b", 0, 0, 0], ["O", "36f", 0.0161, 0.1619, 0.3856]], "relaxed_in": "r²SCAN", "starting_structure": "a guess, made by putting other elements into another crystal's structure, and relaxing or resizing it with learned potentials"}, "values": {"sites": {"Ba": {"Vzz_1e21_V_per_m2": 11.1, "asymmetry": 0.3, "isotope": "137Ba", "quadrupole_coupling_size_MHz": 63.2, "highest_NQR_line_MHz": 32.1}, "Zn": {"Vzz_1e21_V_per_m2": -4.06, "asymmetry": 0.0, "Vzz_axis": "along c", "isotope": "67Zn", "quadrupole_coupling_size_MHz": 12.0, "highest_NQR_line_MHz": 3.59}, "Pt": {"Vzz_1e21_V_per_m2": null}, "O": {"Vzz_1e21_V_per_m2": 10.4, "asymmetry": 0.46, "isotope": "17O", "quadrupole_coupling_size_MHz": 6.44, "highest_NQR_line_MHz": 1.86}}}, "ground_state": {"method": "r²SCAN", "program": "dft", "energy_above_hull_meV_per_atom": 0, "magnetic_order": "none"}, "notes_on_the_results": {"notes": ["In 10²¹ V/m², Vzz comes out as +1.31 (asymmetry 0.00) at Pt. That isn't given as a value, since it's what is left of large parts that cancel, on which our codes have disagreed."]}, "run_times": {"this_property": ["r²SCAN single point with electric field gradients (22 atoms, 128 k-points): 28 s on 4 vCPUs (AMD EPYC)."]}}